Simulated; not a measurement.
{"formula": "Sc5Bi4", "space_group": "I4/m", "property": "electric field gradients and quadrupole couplings", "method": {"name": "r²SCAN+rVV10", "program": "dft", "known_error": "In our tests on 74 crystals, none a known magnet or with a U, 83 quadrupole couplings lay typically 10% from the measured ones, but small ones can be far off, and in four salts with nearly degenerate d orbitals Fe's Mössbauer splittings were mostly 1.6 to 3 times too large."}, "notes": ["The gradients are for atoms at rest. Vzz is the tensor's principal value of largest size. A coupling is the size of eQVzz/h, for the isotope's tabulated quadrupole moment Q (Stone, IAEA, INDC(NDS)-0833, 2021, and for Bi arXiv:2503.19488). A site's number counts its element's sites in the structure's order. The gradients are calculated with harder PAW data than usual, which can change the gradients at elements other than Bi by about a tenth.", "Spin–orbit coupling is left out, which can move the gradients at and beside Bi. In our tests it moved some heavy elements' by next to nothing, and Bi's in Bi₂Se₃ by over half.", "The gradients are those of the magnetic state, whose order, uneven filling of the orbitals or slight distortion can give a site a gradient or an asymmetry that the structure's symmetry forbids. Where it makes a site's atoms differ, the largest is given. An NQR line leaves out the hyperfine field of that order, which would split it."], "caution": "Some of these results are doubtful; see the notes after them.", "values": {"sites": {"Sc1": {"Vzz_1e21_V_per_m2": -0.84, "asymmetry": 0.0, "isotope": "45Sc", "quadrupole_coupling_size_MHz": 4.47, "highest_NQR_line_MHz": 0.957}, "Sc2": {"Vzz_1e21_V_per_m2": -0.91, "asymmetry": 0.17, "isotope": "45Sc", "quadrupole_coupling_size_MHz": 4.85, "highest_NQR_line_MHz": 1.04}, "Bi": {"Vzz_1e21_V_per_m2": -13.4, "asymmetry": 0.49, "Vzz_axis": "at right angles to c (towards a neighbouring Sc)", "isotope": "209Bi", "quadrupole_coupling_size_MHz": 136, "highest_NQR_line_MHz": 22.3}}}, "structure": {"cell": {"a": 11.248, "c": 4.193}, "sites": [["Sc", "2a", 0, 0, 0], ["Sc", "8h", 0.2994, 0.3902, 0], ["Bi", "8h", 0.0726, 0.2601, 0]], "relaxed_in": "r²SCAN+rVV10", "starting_structure": "a calculated one from the Alexandria database"}, "ground_state": {"method": "r²SCAN+rVV10", "program": "dft", "energy_above_hull_meV_per_atom": 112, "magnetic_order": "ferromagnetic", "kind_of_order_is_decided_in_this_method": false}, "notes_on_the_results": {"notes": ["By Löwdin's projections, Bi's p orbital along the axis of Vzz holds 1.37 electrons, and the two across it 1.32 each on average. These counts move charge from anions to cations, so they compare only between sites with like neighbours, and to about 0.03 electron. In our tests an imbalance of under 0.2 electron followed the gradient poorly.", "At Sc1 and Sc2, a coarser mesh of k-points may change the gradient by up to a quarter, or by 0.04 × 10²¹ V/m² where it is small.", "The remaining notes are on the crystal's structure and ground state.", "The magnetic order is undecided, since the lowest states are too close to rank with confidence. DFT often gives a metal weak moments that the real one lacks, so this one's may not be real."]}, "run_times": {"this_property": ["r²SCAN+rVV10 single point with electric field gradients, 2 runs (9 atoms, spin-polarised, 800 eV cutoff): 74 s (768 k-points) and 1.8 min (1,536 k-points) on 16 vCPUs (AMD EPYC).", "r²SCAN+rVV10 single point (9 atoms, 375 k-points, spin-polarised): 30 s on 16 vCPUs (AMD EPYC).", "Together these used 57 vCPU-minutes."]}}